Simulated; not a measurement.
{"film": "amorphous Ge₂As₃Se₅", "guest": "Re", "charge": "0", "method": "Plane-wave PAW DFT in our DFT code, at Γ, in fixed periodic cells with one added atom of the guest. Many starts were proposed by a learned potential, and r²SCAN found every structure here, with a cutoff of 330 eV, coarse grids and a held total spin. Energies are single points at those structures, with a free spin and the program's search for lower electronic states, in r²SCAN, r²SCAN+rVV10 and PBEsol at 570 eV, and in HSE06 and DD-PBE0 at 510 eV. (The cutoffs are smooth, and the program's warnings quote their upper ends, 10% higher.) Another method may prefer another site, spin or path than r²SCAN's. DD-PBE0 is PBE0 with 1/ε∞ of exact exchange, here 0.14. A full shell with a wide gap was tested for a magnetic state only in r²SCAN. There is no spin–orbit coupling, and no thermal or zero-point term. A cell's highest filled and lowest empty Kohn–Sham levels are given where they lie at the guest, shifted for its images, which can put them outside the gap.", "cells": "The film is modelled by 6 periodic cells, with no surface, which were chosen from 10 for a low energy and a wide gap. First a learned NEP potential quenched them from the melt at a median rate of about 0.5 K/ps under 0.3 GPa, and the learned PET-MAD-S 1.6 annealed those. r²SCAN, in an earlier build of our DFT code, then aged each by keeping whichever of over 100 local disturbances lowered it, and r²SCAN+rVV10 relaxed it to zero stress. This record uses 2 of them.", "check_against_measurements": "This film and charge haven't been checked. In the method's main check, which it missed, singly charged ions' barriers in SiO₂ and As₂Se₃ were about a quarter too low. Six looser comparisons were from 56% too low to 31% too high, and four disputed or doubtful measurements were missed by factors of 2 to 9.", "known_errors": "Cells' barriers scatter by a median 21% of their mean. A missed chain leaves a barrier too high, and a missed site too low. Searched twice as hard from another seed, 11 barriers under 2.8 eV moved by a mean of 7% (37% at worst). Higher ones are usually too high: 11 moved by a mean of 12% (39% at worst), mostly downwards. The RPA, at r²SCAN's structures, differed from 113 full shells' barriers by a mean of 4%, and VASP's r²SCAN from 14 barriers by 1%. In cells four times as large, 9 barriers at charge +1 moved by a mean of 1.4%, and 3 other saddles weren't found again. Real films have rarer and deeper traps, and other defects, than a few small cells do.", "film_alone": {"atoms_in_a_cell": {"As": 30, "Ge": 20, "Se": 50}, "density_g_per_cm3": 4.48, "r²SCAN_permittivity_at_Γ_as_a_median_of_three_cells": {"static": 9.21, "optical": 6.99}, "gap_at_Γ_eV": {"r²SCAN": 1.32, "r²SCAN+rVV10": 1.31, "PBEsol": 1.06, "HSE06": 1.78, "DD-PBE0": 1.85}, "flaws_summed_over_these_cells": {"As with 4 bonds": 1, "Ge with 3 bonds": 2, "Ge with 2 bonds": 2, "Se with 3 bonds": 3, "Se with 1 bonds": 2}}, "definitions": "A cell's barrier is the highest top on the lowest chain of hops found that takes the guest from its lowest site to a site at least 10 Å away, and counts from the lowest site. The search, in r²SCAN, pulled the guest from the low sites in many directions, ran elastic bands between some of them, converged the saddles that mattered, and relaxed to both sides of each. The other methods were run only at the first site and r²SCAN's one or two highest tops, so they can miss their own highest. It's that atom's own barrier, with no field and no other defect. The charge is the whole cell's, and the barrier has no correction for its images. The film's strain energy is that of its atoms as they stand, with the guest taken away, over the untouched film. Its lasting change compares the last site with the first, each emptied and relaxed. Two of the film's atoms count as bonded up to 0.33 Å over their covalent radii's sum, unless both are Si, Ge, B or P and they share two or more N, O or C neighbours. A bond is listed as broken or made only if their distance also changes by over 0.5 Å, and a metal's contacts with metals, Si or Ge aren't listed.", "this_charge's_mean_energy_over_the_stablest_at_mid-gap_eV": {"r²SCAN": 0.0, "HSE06": 0.0}, "mean_barrier_eV": {"r²SCAN": 2.83, "r²SCAN+rVV10": 2.82, "PBEsol": 2.47, "HSE06": 2.98, "DD-PBE0": 2.81}, "methods_spread_percent_of_r²SCAN's": 18, "methods_agree_on_the_cells'_order": true, "rates": {"about": "log₁₀ of the rate a second of such a move, from each method's mean barrier, with an assumed prefactor of 10¹³ a second, no field, and the film and the charge unchanged. An error of 0.2 eV is 1.5 powers of ten at 400 °C.", "100 °C": {"r²SCAN": -25.2, "r²SCAN+rVV10": -25.1, "PBEsol": -20.4, "HSE06": -27.2, "DD-PBE0": -25.0, "r²SCAN's_slowest_and_fastest_cells": [-27.5, -22.9]}, "400 °C": {"r²SCAN": -8.2, "r²SCAN+rVV10": -8.1, "PBEsol": -5.5, "HSE06": -9.3, "DD-PBE0": -8.0, "r²SCAN's_slowest_and_fastest_cells": [-9.4, -6.9]}}, "by_cell": {"cell 1": {"search": "5 paths that a learned potential proposed, 256 pulls (94 of them drawing together atoms of the film that had lost a bond) and 18 bands met 272 sites and 25 converged saddles, in 26,077 force calls, of which the last 8,027 gained little or nothing.", "barrier_eV": {"r²SCAN+rVV10": 2.99, "PBEsol": 2.88, "HSE06": 3.29, "DD-PBE0": 3.1}, "r²SCAN": {"lowest_site": {"film's_bonds_changed": {"broken": {"As–Se": 3, "As–Ge": 1, "Ge–Se": 1}, "made": {"As–Se": 1, "As–As": 1, "Ge–Se": 1}}, "neighbours_Å": "Se 2.48, As 2.48, Ge 2.55, As 2.56, Se 2.56, Se 2.59, Ge 2.61", "guest's_Bader_charge_e": 0.52, "cell's_moment_μB": 1.0, "guest's_Hirshfeld_moment_μB": 0.58, "highest_filled_level": {"over_the_film's_valence_edge_eV": 0.22, "share_on_the_guest": 0.27}, "lowest_empty_level": {"over_the_film's_valence_edge_eV": 0.86, "share_on_the_guest": 0.29}, "film's_strain_energy_eV": 4.17, "atoms_within_3.6_Å_of_the_guest_xyz": "Se 0.72 -2.30 0.57; As -0.28 0.37 2.43; Ge -2.50 -0.30 0.42; As 1.85 0.85 1.54; Se -0.87 2.40 -0.21; Se -0.72 -1.46 -2.02; Ge 1.83 1.07 -1.51"}, "highest_top": {"distance_from_the_lowest_site_Å": 4.7, "film's_bonds_changed_since_then": {"broken": {"As–Se": 1, "As–As": 1, "Ge–Se": 1}, "made": {"As–Se": 2, "As–Ge": 1, "Ge–Se": 2}}, "neighbours_Å": "As 2.36, Se 2.38, Se 2.39, As 2.46", "guest's_Bader_charge_e": 0.41, "cell's_moment_μB": 1.0, "guest's_Hirshfeld_moment_μB": 0.71, "film's_strain_energy_eV": 0.9, "atoms_within_3.6_Å_of_the_guest_xyz": "As -0.52 -2.23 0.57; Se -1.67 0.51 -1.62; Se 0.82 0.71 2.13; As 1.83 0.59 -1.54; Se 2.96 -0.97 -0.12; Ge -2.78 1.71 0.90"}, "hops": [{"top_eV": 1.79, "top_is": "the highest point of a pull or a band, as no saddle converged", "neighbours_at_the_top_Å": "Ge 2.49, Se 2.52, Se 2.56, Ge 2.59, As 2.59, Se 2.62", "next_site_eV": 0.53, "neighbours_there_Å": "Ge 2.48, Se 2.53, Se 2.57, Se 2.58, Se 2.58, As 2.61, Ge 2.63", "guest_moves_Å": 2.5, "film's_largest_move_Å": 1.7, "lesser_sites_passed": 5}, {"top_eV": 2.31, "top_is": "the highest point of a pull or a band, as no saddle converged", "neighbours_at_the_top_Å": "Se 2.36, Ge 2.42, Se 2.50, As 2.57, Se 2.84", "next_site_eV": 1.14, "neighbours_there_Å": "Se 2.37, As 2.38, Ge 2.43, Se 2.47, Se 2.49", "guest_moves_Å": 0.9, "film's_largest_move_Å": 1.1}, {"top_eV": 1.98, "neighbours_at_the_top_Å": "As 2.37, Se 2.42, Ge 2.42, Se 2.46, As 3.24", "next_site_eV": 1.08, "neighbours_there_Å": "As 2.41, Se 2.47, Se 2.48, Ge 2.49, As 2.52, As 2.68", "guest_moves_Å": 1.5, "film's_largest_move_Å": 1.5}, {"neighbours_at_the_top_Å": "As 2.36, Se 2.38, Se 2.39, As 2.46", "next_site_eV": 1.22, "neighbours_there_Å": "As 2.36, Se 2.39, As 2.47, As 2.51, Se 2.60, Se 2.69", "guest_moves_Å": 1.7, "film's_largest_move_Å": 1.5}, {"top_eV": 2.59, "neighbours_at_the_top_Å": "As 2.47, As 2.48, As 2.51, Se 2.55, Ge 2.59, Se 2.67, Se 2.72", "next_site_eV": 1.49, "neighbours_there_Å": "As 2.36, Ge 2.45, Se 2.48, Se 2.49, As 2.54, As 2.59, As 2.73", "guest_moves_Å": 3.3, "film's_largest_move_Å": 2.2, "lesser_sites_passed": 6}, {"top_eV": 2.4, "neighbours_at_the_top_Å": "Ge 2.41, As 2.48, Se 2.49, Se 2.50, As 2.50, Se 3.07", "next_site_eV": 2.35, "neighbours_there_Å": "Ge 2.43, Se 2.50, As 2.50, As 2.51, Se 2.52, Se 2.87", "guest_moves_Å": 1.5, "film's_largest_move_Å": 1.7, "lesser_sites_passed": 1}], "film's_bonds_changed_at_the_end": {"broken": {"As–Se": 1, "As–As": 1, "Ge–Se": 3}, "made": {"As–Se": 3, "As–Ge": 1, "Ge–Se": 2}}, "lasting_change_in_the_film_eV": -0.95}}, "cell 2": {"search": "252 pulls (105 of them drawing together atoms of the film that had lost a bond) and 15 bands met 247 sites and 19 converged saddles, in 20,434 force calls, of which the last 4,965 gained little or nothing.", "barrier_eV": {"r²SCAN": 2.65, "r²SCAN+rVV10": 2.65, "PBEsol": 2.06, "HSE06": 2.68, "DD-PBE0": 2.51}, "r²SCAN": {"lowest_site": {"film's_bonds_changed": {"broken": {"As–Se": 4, "Ge–Se": 1}, "made": {"As–As": 1, "Ge–Se": 1}}, "neighbours_Å": "Se 2.40, Se 2.42, As 2.50, As 2.55, Se 2.60, Se 2.67", "guest's_Bader_charge_e": 0.79, "cell's_moment_μB": 3.0, "guest's_Hirshfeld_moment_μB": 1.29, "film's_strain_energy_eV": 4.04, "atoms_within_3.6_Å_of_the_guest_xyz": "Se 1.05 -0.10 -2.16; Se -0.62 2.33 0.30; As -2.20 -0.72 -0.95; As 1.11 0.45 2.25; Se 1.61 -1.98 0.50; Se -0.90 -0.96 2.33"}, "highest_top": {"distance_from_the_lowest_site_Å": 3.9, "film's_bonds_changed_since_then": {"broken": {"As–As": 1}, "made": {"As–Se": 2}}, "neighbours_Å": "Se 2.36, As 2.41, Se 2.49, As 2.70, As 2.98", "guest's_Bader_charge_e": 0.56, "cell's_moment_μB": 1.0, "guest's_Hirshfeld_moment_μB": 0.81, "lowest_empty_level": {"over_the_film's_valence_edge_eV": 0.44, "share_on_the_guest": 0.19}, "film's_strain_energy_eV": 3.58, "atoms_within_3.6_Å_of_the_guest_xyz": "Se -0.91 -1.60 -1.47; As -0.11 -0.46 2.36; Se -1.87 1.38 0.89; As 1.62 2.11 -0.45; As 1.34 -2.63 0.42"}, "hops": [{"top_eV": 2.65, "neighbours_at_the_top_Å": "Se 2.36, As 2.41, Se 2.49, As 2.70, As 2.98", "next_site_eV": 1.49, "neighbours_there_Å": "Se 2.41, As 2.45, Se 2.49, Se 2.51, Se 2.65, Ge 3.12", "guest_moves_Å": 4.2, "film's_largest_move_Å": 2.7, "lesser_sites_passed": 6}, {"top_eV": 2.09, "top_is": "the highest point of a pull or a band, as no saddle converged", "neighbours_at_the_top_Å": "Se 2.35, Se 2.37, Se 2.45, Se 2.46", "next_site_eV": 1.49, "neighbours_there_Å": "Se 2.46, Se 2.48, Se 2.52, Se 2.56, As 2.62, As 2.71, Ge 3.05", "guest_moves_Å": 2.5, "film's_largest_move_Å": 1.8, "lesser_sites_passed": 3}, {"top_eV": 2.17, "neighbours_at_the_top_Å": "Se 2.42, As 2.44, Se 2.45, Se 2.52, As 2.63", "next_site_eV": 0.24, "neighbours_there_Å": "As 2.46, Se 2.46, Se 2.48, As 2.49, Se 2.57, Se 2.62", "guest_moves_Å": 1.3, "film's_largest_move_Å": 2.7, "lesser_sites_passed": 3}, {"top_eV": 1.98, "top_is": "the highest point of a pull or a band, as no saddle converged", "neighbours_at_the_top_Å": "Se 2.48, As 2.48, Se 2.48, Se 2.51, As 2.51, Se 2.53", "next_site_eV": 0.28, "neighbours_there_Å": "Se 2.44, Se 2.48, Se 2.52, As 2.52, As 2.56, Se 2.62", "guest_moves_Å": 0.2, "film's_largest_move_Å": 0.9}, {"top_eV": 2.27, "top_is": "the highest point of a pull or a band, as no saddle converged", "neighbours_at_the_top_Å": "Se 2.36, Se 2.43, Se 2.46, Se 2.61, Ge 2.77, As 2.83", "next_site_eV": 0.36, "neighbours_there_Å": "Ge 2.51, Ge 2.51, Se 2.52, Se 2.57, Se 2.59, As 2.61, Se 2.70, As 2.71", "guest_moves_Å": 4.0, "film's_largest_move_Å": 1.7, "lesser_sites_passed": 6}, {"top_eV": 1.4, "neighbours_at_the_top_Å": "Se 2.48, Se 2.49, As 2.53, Se 2.53, Se 2.59, As 2.59, Ge 2.71, Ge 3.25", "next_site_eV": 0.84, "neighbours_there_Å": "Se 2.50, Se 2.52, Se 2.55, As 2.56, Se 2.56, As 2.60, Se 2.69", "guest_moves_Å": 1.7, "film's_largest_move_Å": 1.3}], "film's_bonds_changed_at_the_end": {"broken": {"As–As": 2, "As–Se": 1, "Se–Se": 1}, "made": {"As–Se": 3, "As–As": 1, "Ge–Se": 1}}, "lasting_change_in_the_film_eV": 0.05}}}, "doubts": ["Some of these results are doubtful; see the notes after them."], "notes_on_the_results": {"doubts": ["At the lowest site in cell 1, the guest binds to or undoes a flaw of the cell's own (Ge with 2 bonds, Se with 1 bonds), which may hold some of the charge, and may be rarer in a real film.", "At the lowest site in cell 2, in r²SCAN, r²SCAN+rVV10 and PBEsol, a hole lies in the film, or in a new bond between its anions.", "At the lowest site in cell 2, in HSE06 and DD-PBE0, much of the spin lies in the film, away from the guest.", "At the highest top in cell 2, the state in r²SCAN, r²SCAN+rVV10, PBEsol, HSE06 and DD-PBE0 has a moment of about 1 μB, but the structure was found with 3.", "At the highest top in cell 2, the program questions the state or energy in r²SCAN, r²SCAN+rVV10 and PBEsol (changed_orbitals).", "At the lowest site in cell 2, the guest binds to or undoes a flaw of the cell's own (Se with 1 bonds, Se with 3 bonds), which may hold some of the charge, and may be rarer in a real film."]}, "run_times": ["further relaxations at one charge, in r²SCAN at the searches' cutoff, in our DFT code, 2 runs (101 atoms): 407 to 467 s each on one H100.", "a stretch of the search for hops, in r²SCAN at the searches' cutoff, in our DFT code, 5 runs (101 atoms): 846 to 3,881 s each on one H100.", "searches for saddles and their ends with a learned potential, and not DFT, 4 runs (101 atoms): 529 to 728 s each on one shared H100.", "saddles from proposed paths, in r²SCAN at the searches' cutoff, in our DFT code (101 atoms): 971 s on one H100.", "bands that could complete a lower chain, in r²SCAN at the searches' cutoff, in our DFT code, 3 runs (101 atoms): 138 to 200 s each on one H100.", "single points in r²SCAN, with the search for lower states, in our DFT code, 8 runs (100 to 101 atoms): 157 to 3,594 s each on 8 vCPUs (AMD EPYC 9755).", "single points in r²SCAN, then r²SCAN+rVV10, then PBEsol, with the search for lower states, in our DFT code, 4 runs (101 atoms): 612 to 1,594 s each on 8 vCPUs (AMD EPYC 9755).", "single points in HSE06, then DD-PBE0, with the search for lower states, in our DFT code, 4 runs (101 atoms): 42 to 77 s each on one H100.", "relaxations of the film with the guest taken out, in r²SCAN at the searches' cutoff, in our DFT code, 2 runs (100 atoms): 1,242 to 1,345 s each on 4 vCPUs (AMD EPYC 9755)."]}